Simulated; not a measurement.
{"formula": "Cu4Ge", "space_group": "I4/m", "property": "surface energy and work function", "of": {"face": "(1 2 1)", "termination": "Cu4Ge, with Cu4Ge at 2.11 Å beneath it as cut"}, "method": {"name": "r²SCAN on a slab", "program": "dft", "known_error": "In our r²SCAN tests, work functions were 0.2 eV too low on average and up to 0.7 (37 faces of 16 crystals), and five elements' mean surface energies within 21% of measurement; compounds' are untested."}, "notes": ["The surface stress is rough: in our test on one face of a metal, it went from 0.8 to 1.9 N/m with the mesh and the thickness.", "The cut breaks 31.2 Cu–Cu (2.54 to 2.61 Å) and 20.8 Cu–Ge (2.52 to 2.62 Å) bonds per nm², for the two new faces together.", "The slab is bare and stoichiometric. A learned potential (PET-OMat) chose its cut and starting positions, from which r²SCAN relaxed it. A reconstruction may have been missed, and no other thickness was tried."], "caution": "The crystal's structure or ground state is in some doubt; see the notes after the results.", "structure": {"cell": {"a": 5.729, "c": 3.706}, "sites": [["Cu", "8h", 0.1952, 0.395, 0], ["Ge", "2a", 0, 0, 0]], "relaxed_in": "r²SCAN", "starting_structure": "a calculated one from the Alexandria database", "slab": {"atoms": 30, "thickness_A": 12.6, "surface_cell": {"a": 4.45, "b": 6.82, "gamma": 108.3}}}, "values": {"surface_energy_J_per_m2": 1.16, "work_function_eV": 4.85, "tensile_surface_stress_averaged_over_directions_N_per_m": 3.1, "outer_atoms_move_out_from_slab_middle_A": {"Cu": -0.03, "Ge": 0.12}}, "ground_state": {"method": "r²SCAN", "program": "dft", "energy_above_hull_meV_per_atom": 20, "magnetic_order": "none"}, "notes_on_the_results": {"notes": ["The remaining notes are on the crystal's structure and ground state.", "The crystal's relaxation moved far from the starting structure.", "The crystal's relaxation began in space group C2/m with 5 atoms in the primitive cell, and ended within 0.03 Å of the higher symmetry of space group I4/m."]}, "run_times": {"this_property": ["The learned potential PET-OMat, first guess at the structure, which DFT may not use (5 atoms): 13 s on 4 vCPUs (AMD EPYC).", "The learned potential PET-OMat, screening and relaxations of candidate slabs, 3 runs (at most 112 atoms): from 31 s (1 face) to 2.6 min (15 faces) on 16 vCPUs (AMD EPYC), summing to 3.7 min.", "r²SCAN relaxation in a fixed cell (30 atoms, 54 k-points, cell with vacuum, 4 steps): 5 s on one H100 GPU.", "r²SCAN relaxation in a fixed cell, 3 runs (cell with vacuum): from 37 s (20 atoms, 100 k-points, 4 steps) to 2.5 min (25 atoms, 81 k-points, 5 steps) on 16 vCPUs (Intel Xeon), summing to 4.5 min.", "r²SCAN single point, 5 runs: from 89 s (5 atoms, 3,224 k-points) to 3.1 min (30 atoms, 104 k-points, cell with vacuum) on 4 vCPUs, summing to 11 min.", "r²SCAN single point, 2 runs (cell with vacuum): 30 s (20 atoms, 225 k-points) and 66 s (25 atoms, 169 k-points) on 16 vCPUs.", "r²SCAN single point (40 atoms, 104 k-points, cell with vacuum): 6 s on one H100 GPU.", "Together these used 3.4 vCPU-hours and 11 s of an H100.", "These runs were for 4 cuts of its faces together."]}}